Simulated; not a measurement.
{"formula": "Mg3CdCl8", "space_group": "R-3m", "property": "spin–orbit splittings at the band edges", "method": {"name": "r²SCAN with spin–orbit coupling", "program": "dft", "known_error": "In our tests on 11 semiconductors with no atom heavier than tellurium, r²SCAN's split-off energies were typically 5% under the measured ones (in Carrier and Wei, arXiv:cond-mat/0403409), while its gaps are usually too narrow, and its spin splittings have had only one test against measurement (Sakano et al., arXiv:1205.3005)."}, "notes": ["The bands, and so the gap, were made self-consistent with spin–orbit coupling, with no atom moved.", "The crystal has an inversion, which with time reversal keeps every level twofold, so no band's spins are split.", "Coordinates of k are in the reciprocal axes of the conventional cell.", "The remaining notes are on the crystal's structure and ground state.", "The gap of a halide in r²SCAN+rVV10 is typically 25 to 35% too narrow, by our tests."], "values": {"r²SCAN_gap_without_the_coupling_eV": 4.84, "r²SCAN_gap_with_the_coupling_eV": 4.84, "valence_top_at": "near k = (0, 0.42, 0.83)", "conduction_bottom_at": "Γ", "valence_spin_splitting_meV": 0, "valence_spin_splitting_coefficient_α_eV_Å": 0, "conduction_spin_splitting_meV": 0, "conduction_spin_splitting_coefficient_α_eV_Å": 0}, "structure": {"cell": {"a": 7.364, "c": 17.52}, "sites": [["Mg", "9d", 0.5, 0, 0.5], ["Cd", "3b", 0, 0, 0.5], ["Cl", "6c", 0, 0, 0.2446], ["Cl", "18h", 0.1601, 0.8399, 0.0873]], "relaxed_in": "r²SCAN+rVV10", "starting_structure": "a calculated one from the Alexandria database"}, "ground_state": {"method": "r²SCAN+rVV10", "program": "dft", "energy_above_hull_meV_per_atom": 8, "magnetic_order": "none"}, "notes_on_the_results": {"notes": ["Without the coupling, neither edge is a threefold level that lies clear of the other bands, so no split-off energy is given.", "The remaining notes are on the crystal's structure and ground state.", "The crystal's relaxation began in space group C2/m with 12 atoms in the primitive cell, and ended within 0.03 Å of the higher symmetry of space group R-3m."]}, "run_times": {"this_property": ["r²SCAN single point, 2 runs (12 atoms): 5 s (36 k-points) and 9 s (5×5×5 k-mesh) on 4 vCPUs (Intel Xeon).", "r²SCAN single point with band energies (12 atoms, 36 k-points, bands at 78 k-points): 9 s on 16 vCPUs (Intel Xeon).", "r²SCAN single point with band energies (12 atoms, 36 k-points, bands at 32 k-points): 10 s on 4 vCPUs (Intel Xeon).", "r²SCAN+SOC single point with band energies (12 atoms, 36 k-points, with a search for the band edges over many further k-points): 6 s on 16 vCPUs (AMD EPYC).", "Together these used 5.6 vCPU-minutes."]}}